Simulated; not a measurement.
{"film": "amorphous In–Ga–Zn oxide (In:Ga:Zn = 1:4:1)", "defect": "one added H", "method": "Plane-wave PAW DFT in VASP 6.6.1, with the potentials In_d, Ga_d_GW, Zn, O and H, at 450 eV, in a periodic amorphous cell of about 72 metal atoms, made self-consistent at the one k-point (¼, ¼, ¼). Each run begins with a rough one in PBEsol, which in a charged cell gives a BRMIX warning, as it starts from neutral atoms. Every run is a single point at a structure that r²SCAN relaxed in our DFT code, in a cell that a learned potential had quenched. A defect's structure is a minimum from a search about one site. It needn't be the lowest there, nor its charge the stable one. The cell has one defect for about 100 O, and a uniform background cancels any charge. Its O are matched to the perfect film's by the least movement, which also names any vacant site, and a distance from the defect is from the nearest of that site and its H. r²SCAN and LAK are meta-GGAs, and HSE06 is a screened hybrid. A quadrupole coupling, as NMR sees it, is C_Q = eQV_zz/h, where V_zz is the largest principal value in size of the electric field gradient at the nucleus, with the atoms at rest and no spin. η is that tensor's asymmetry, from 0 to 1, and near 1 the sign of C_Q means little. Q is 2.85783 for ²H, −25.58 for ¹⁷O, 772 for ¹¹⁵In, 107 for ⁷¹Ga and 122 for ⁶⁷Zn, in mb (Pyykkö, Mol. Phys. 116, 1328, 2018), the last good to 8%. The cores are frozen, so their polarisation is left out. The atoms described are any H, any hydroxyl's O, the nearest metal to any H on metal and, where electrons are trapped, the nearby metal or pair of metals whose spheres gain most s electrons in r²SCAN. Beside an H, those must also match the metals that hold the electrons in our DFT code. If that leaves no O or no metal, the most changed one is added, which is that within 4 Å whose 1s level the defect moves most, up or down. In, Ga and Zn count as bonded to O within 2.65, 2.35 and 2.5 Å, and to H within 2.45, 2.2 and 2.25, and H to O within 1.3.", "film's_making": "The film is modelled by 8 cubic, periodic and stoichiometric cells of 174 atoms, with no surface and no hydrogen of their own. A learned potential cooled each from a melt, at 10 K/ps from 1,900 to 700 K, at no pressure. r²SCAN relaxed the cells to zero pressure, though a cube keeps a shear stress of about 1 GPa, and aged them: it put a vacancy (neutral, and +2) or a proton at each O, or a hydride beside each metal atom, relaxed, undid that and relaxed again, and kept any form that was over 0.04 eV lower with no O–O or metal–metal bond. A wider search can still find lower ones. A sputtered or ALD film isn't made so, and its structure may differ.", "known_errors": "Against PySCF's r²SCAN with all electrons in 11 small molecules, the gradients at In, Ga and Zn were on average 10 to 12% too small with the usual potentials, and 2 to 4% with semicore ones, which free the next s and p shells. With either they were about 4% too small at O, and 3% too large at H. In four cells of amorphous InGaZnO₄, semicore potentials raised In's by 10%, Ga's by 9% and Zn's by 4%. No value here is corrected for that. In five defects' cells with the usual potentials, a cutoff of 600 eV or four k-points moved an element's in r²SCAN by under 1% on average. No larger cell was tried, and no second code has repeated a film.", "lab_check": "Against seven measured couplings of Zn, Ga and O in crystalline oxides and hydroxides, r²SCAN's median miss was 20%, which misses our bar of 15%, LAK's 20% and HSE06's 18%. r²SCAN's were 20 to 26% too small at three Ga, 43% at the one Zn, and up to 17% too large at three O. With semicore potentials, which we tried afterwards, its median miss was 18%. We found none at In or H, or in a film.", "series": "Quadrupole couplings: added H atoms in amorphous In–Ga–Zn oxide (In:Ga:Zn = 1:4:1)", "cell": {"name": "cell 6, site 136", "atoms_with_no_defect": "In12 Ga48 Zn12 O102", "side_Å": 13.08, "film's_density_g/cm³": 5.53}, "charge": "−1", "hydrogen_is": "H on metal", "atoms_within_4_Å_of_the_defect_or_described_below,_by_their_numbers_in_this_cell,_xyz_in_Å": "H 174: 0.00 0.00 0.00; Zn 66: 1.49 0.27 -0.70; In 10: -1.66 0.74 -0.07; O 136: 1.90 -1.40 0.61; O 86: 1.09 -1.30 -1.90; O 109: -0.54 2.47 0.62; O 130: -1.53 0.59 2.19; O 94: -2.51 -1.17 -0.52; Ga 46: -0.09 1.72 2.24; Ga 57: 1.20 -2.60 -0.60; O 159: 1.28 2.06 -1.67; O 77: 1.44 0.80 2.52; O 161: -1.68 1.44 -2.11; Ga 31: 0.70 3.30 -0.43; O 138: 3.26 1.04 -0.16; In 3: 1.76 -1.34 2.62; Zn 71: -1.99 -3.02 -0.35; O 85: -0.21 -3.67 -0.29; O 116: -3.82 1.10 0.28", "about_this_form": ["This form came from a search for H on metal, which usually isn't the lowest at this charge: in r²SCAN a hydroxyl beside a metal–metal bond is often lower."], "nuclei": [{"nucleus": "²H of atom 174", "is": "an H on metal", "neighbours_(and_how_many_O_each_metal_has)": "Zn at 1.67 Å (4 O), In at 1.82 Å (5 O); nearest O at 2.44 and 2.55 Å", "C_Q_MHz": {"r²SCAN": 0.077, "LAK": 0.08, "HSE06": 0.079}, "η": {"r²SCAN": 0.17, "LAK": 0.17, "HSE06": 0.17}}, {"nucleus": "¹⁷O of atom 85", "is": "the most changed O within 4 Å", "neighbours_(and_how_many_O_each_metal_has)": "Ga at 1.80 Å (4 O), Zn at 1.89 Å (4 O), In at 2.19 Å (6 O)", "from_the_defect_Å": 3.69, "in_the_perfect_film": "Ga at 1.82 Å (4 O), Zn at 2.00 Å (4 O), In at 2.12 Å (6 O)", "moved_from_there_Å": 0.2, "in_the_perfect_film_in_r²SCAN": {"C_Q_MHz": -4.36, "η": 0.91}, "C_Q_MHz": {"r²SCAN": 5.8, "LAK": 5.31, "HSE06": 6.01}, "η": {"r²SCAN": 0.6, "LAK": 0.63, "HSE06": 0.61}}, {"nucleus": "⁶⁷Zn of atom 66", "is": "the nearest metal to an H on metal", "neighbours": "O at 2.00, 2.02, 2.04 and 2.17 Å; H at 1.67 Å; nearest metal Ga at 2.89 Å", "from_the_defect_Å": 1.67, "in_the_perfect_film": "O at 1.92, 1.94, 1.95 and 2.04 Å; nearest metal Ga at 2.79 Å", "moved_from_there_Å": 1.17, "in_the_perfect_film_in_r²SCAN": {"C_Q_MHz": -21.9, "η": 0.78}, "C_Q_MHz": {"r²SCAN": 15.3, "LAK": 15.6, "HSE06": 15.5}, "η": {"r²SCAN": 0.97, "LAK": 0.98, "HSE06": 1.0}}], "other_atoms_within_4_Å": {"columns": "the atom (and its neighbours), its distance from the defect in Å, C_Q in MHz in the perfect film in r²SCAN, the same here in r²SCAN, LAK and HSE06, and η here in r²SCAN", "rows": ["In 10 (5 O and 1 H, was 5 O) 1.82 179 -145 -144 -154 0.77", "O 136 (InGaZn) 2.44 4.63 -3.73 3.56 -3.93 0.96", "O 86 (Ga2Zn) 2.55 4.87 4.32 3.94 4.52 0.76", "O 109 (InGa2) 2.61 4.93 4.53 4.29 4.67 0.17", "O 130 (InGa2) 2.74 5.23 5.03 4.60 5.30 0.35", "O 94 (InGaZn) 2.82 5.65 3.57 3.28 3.77 0.73", "Ga 46 (4 O) 2.83 -17.7 -15.0 -15.1 -15.6 0.66", "Ga 57 (4 O) 2.93 -16.7 17.3 17.4 18.1 0.97", "O 159 (InGaZn) 2.94 5.35 5.87 5.50 6.06 0.61", "O 77 (InGaZn) 3.01 4.54 4.75 4.40 4.96 0.63", "O 161 (In2Ga) 3.06 5.88 6.02 5.52 6.28 0.40", "Ga 31 (4 O) 3.40 -12.3 14.9 14.9 15.3 0.56", "O 138 (Ga2Zn) 3.43 4.98 5.26 4.91 5.45 0.34", "In 3 (5 O, was 6 O) 3.43 239 -346 -344 -367 0.71", "Zn 71 (4 O) 3.63 -18.5 -18.4 -18.6 -19.1 0.77", "O 116 (InGa2) 3.98 6.11 5.86 5.45 6.08 0.81"]}, "run_times": ["r²SCAN ground state, with core levels and field gradients, in VASP, 2 runs (174 to 175 atoms): 579 to 586 s each on 16 vCPUs (Intel Xeon).", "LAK ground state, with core levels and field gradients, in VASP (175 atoms): 969 s on 16 vCPUs (AMD EPYC).", "HSE06 ground state, with core levels and field gradients, in VASP (175 atoms): 2,286 s on 16 vCPUs (Intel Xeon)."]}